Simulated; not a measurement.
{"formula": "AgZn3(CO3)4", "space_group": "C2", "property": "phonon spectrum", "method": {"name": "harmonic phonons by finite displacements in r²SCAN", "program": "The DFT code for the forces and phonopy 4.13 for the interpolation, with our own scripts for the force constants and sums", "known_error": "In our tests of r²SCAN on magnetic insulators, mostly with a U, the highest optical frequency at Γ, without any longitudinal shift, was typically 1% from the measured one and at worst 35% (17 crystals), and the entropy, which lacks the spins' part, up to 22% too low (4)."}, "notes": ["The force constants are from frozen waves at 6 distinct wavevectors, on a superlattice that is at least 12 Å across.", "The sums over the modes are given whether or not the crystal survives to each temperature, and leave out anharmonicity, thermal expansion and the spins' part.", "An instability between the calculated wavevectors could be missed, as could a weak one to a uniform strain.", "The Debye temperature is that of a Debye spectrum with the same mean frequency, and can lie far from the usual one, which rests on the sound waves.", "The dispersion's lines are in the reciprocal axes of the conventional cell, and run from Γ up to the wave that doubles the primitive cell. A point with * is interpolated, which is least sure for the lowest branches, and can make a real mode imaginary. Without the LO–TO splitting, its longitudinal modes may be too low at ζ = 0, and any interpolated point is less sure.", "Wavevectors q are in the reciprocal axes of the conventional cell. After ≡ comes the shortest equivalent one.", "The remaining notes are on the crystal's structure and ground state.", "r²SCAN can choose the wrong magnetic order, or give one to a crystal that really has none."], "caution": "Some of these results are doubtful; see the notes after them.", "values": {"has_imaginary_modes": false, "highest_frequency_cm-1": 1581, "optical_frequencies_at_gamma_cm-1": [75, 90, 93, 112, 112, 124, 127, 137, 150, 151, 155, 160, 164, 179, 182, 201, 201, 204, 232, 240, 256, 259, 273, 282, 308, 311, 318, 326, 328, 334, 346, 347, 369, 666, 667, 677, 706, 708, 709, 725, 728, 826, 836, 838, 858, 1080, 1086, 1097, 1114, 1349, 1366, 1371, 1436, 1436, 1479, 1480, 1508], "frequencies_at_zone_boundary_cm-1": {"q = (1/2, 1/2, 0)": [62, 68, 84, 89, 98, 105, 119, 129, 141, 146, 150, 156, 163, 170, 173, 174, 177, 185, 196, 205, 216, 231, 239, 249, 263, 267, 273, 291, 300, 304, 314, 324, 334, 353, 361, 368, 666, 672, 676, 706, 710, 716, 721, 726, 831, 833, 839, 859, 1084, 1086, 1100, 1112, 1342, 1364, 1379, 1435, 1451, 1492, 1501, 1509], "q = (1, 0, 0) ≡ (0, 1, 0)": [64, 73, 78, 92, 108, 118, 118, 124, 132, 149, 151, 162, 167, 172, 177, 190, 192, 200, 201, 218, 224, 224, 226, 245, 249, 259, 268, 282, 297, 307, 310, 312, 338, 338, 352, 377, 670, 670, 676, 710, 711, 719, 720, 722, 827, 835, 839, 858, 1086, 1086, 1101, 1113, 1321, 1361, 1395, 1437, 1446, 1484, 1504, 1558], "q = (0, 0, 1/2)": [66, 68, 78, 84, 106, 119, 123, 129, 144, 144, 150, 154, 164, 164, 173, 176, 183, 188, 194, 202, 215, 224, 235, 240, 262, 266, 285, 289, 297, 304, 314, 319, 320, 355, 363, 373, 668, 671, 680, 707, 711, 713, 722, 728, 831, 831, 839, 858, 1080, 1090, 1097, 1113, 1354, 1368, 1395, 1432, 1434, 1459, 1520, 1537], "q = (1/2, 1/2, 1/2)": [68, 80, 93, 101, 108, 116, 120, 134, 137, 148, 150, 156, 166, 170, 179, 184, 190, 196, 201, 205, 216, 224, 228, 245, 252, 260, 273, 289, 292, 301, 306, 316, 338, 340, 352, 382, 667, 672, 682, 710, 711, 718, 722, 723, 827, 836, 838, 858, 1083, 1087, 1101, 1112, 1344, 1362, 1387, 1422, 1438, 1456, 1507, 1577], "q = (1, 0, 1/2) ≡ (0, 1, 1/2)": [80, 84, 104, 113, 115, 129, 135, 135, 142, 143, 145, 154, 156, 171, 172, 183, 195, 196, 207, 216, 220, 224, 226, 241, 246, 253, 262, 264, 279, 282, 312, 323, 324, 364, 367, 379, 670, 671, 681, 712, 713, 716, 722, 725, 830, 830, 839, 858, 1084, 1087, 1100, 1115, 1323, 1357, 1394, 1408, 1444, 1459, 1535, 1563]}, "dispersion_cm-1": {"(ζ, 0, 0)": {"ζ = 0": [0, 0, 0, 75, 90, 93, 112, 112, 124, 127, 137, 150, 151, 155, 160, 164, 179, 182, 201, 201, 204, 232, 240, 256, 259, 273, 282, 308, 311, 318, 326, 328, 334, 346, 347, 369, 666, 667, 677, 706, 708, 709, 725, 728, 826, 836, 838, 858, 1080, 1086, 1097, 1114, 1349, 1366, 1371, 1436, 1436, 1479, 1480, 1508], "ζ = 1/2*": [59, 72, 87, 91, 103, 111, 121, 123, 136, 141, 142, 153, 155, 166, 176, 178, 181, 187, 192, 198, 216, 230, 240, 251, 264, 266, 274, 292, 303, 308, 312, 331, 340, 342, 358, 374, 665, 672, 676, 708, 709, 713, 724, 726, 831, 833, 839, 859, 1084, 1086, 1100, 1112, 1335, 1366, 1382, 1432, 1443, 1491, 1499, 1523], "ζ = 1": [64, 73, 78, 92, 108, 118, 118, 124, 132, 149, 151, 162, 167, 172, 177, 190, 192, 200, 201, 218, 224, 224, 226, 245, 249, 259, 268, 282, 297, 307, 310, 312, 338, 338, 352, 377, 670, 670, 676, 710, 711, 719, 720, 722, 827, 835, 839, 858, 1086, 1086, 1101, 1113, 1321, 1361, 1395, 1437, 1446, 1484, 1504, 1558]}, "(0, ζ, 0)": {"ζ = 0": [0, 0, 0, 75, 90, 93, 112, 112, 124, 127, 137, 150, 151, 155, 160, 164, 179, 182, 201, 201, 204, 232, 240, 256, 259, 273, 282, 308, 311, 318, 326, 328, 334, 346, 347, 369, 666, 667, 677, 706, 708, 709, 725, 728, 826, 836, 838, 858, 1080, 1086, 1097, 1114, 1349, 1366, 1371, 1436, 1436, 1479, 1480, 1508], "ζ = 1/2*": [40, 54, 74, 84, 93, 110, 118, 128, 130, 136, 148, 150, 154, 163, 169, 179, 186, 198, 199, 207, 215, 234, 239, 245, 247, 271, 280, 292, 307, 309, 318, 320, 334, 337, 351, 372, 668, 670, 677, 708, 709, 713, 724, 725, 826, 835, 838, 858, 1083, 1086, 1100, 1112, 1335, 1365, 1385, 1438, 1441, 1482, 1502, 1518], "ζ = 1": [64, 73, 78, 92, 108, 118, 118, 124, 132, 149, 151, 162, 167, 172, 177, 190, 192, 200, 201, 218, 224, 224, 226, 245, 249, 259, 268, 282, 297, 307, 310, 312, 338, 338, 352, 377, 670, 670, 676, 710, 711, 719, 720, 722, 827, 835, 839, 858, 1086, 1086, 1101, 1113, 1321, 1361, 1395, 1437, 1446, 1484, 1504, 1558]}, "(0, 0, ζ)": {"ζ = 0": [0, 0, 0, 75, 90, 93, 112, 112, 124, 127, 137, 150, 151, 155, 160, 164, 179, 182, 201, 201, 204, 232, 240, 256, 259, 273, 282, 308, 311, 318, 326, 328, 334, 346, 347, 369, 666, 667, 677, 706, 708, 709, 725, 728, 826, 836, 838, 858, 1080, 1086, 1097, 1114, 1349, 1366, 1371, 1436, 1436, 1479, 1480, 1508], "ζ = 1/4*": [36, 47, 83, 87, 93, 107, 111, 121, 132, 134, 144, 149, 155, 159, 166, 171, 179, 186, 199, 202, 207, 227, 245, 250, 253, 273, 292, 298, 304, 307, 317, 321, 326, 351, 360, 369, 667, 669, 678, 708, 709, 710, 724, 729, 827, 834, 839, 858, 1080, 1088, 1097, 1113, 1352, 1367, 1382, 1433, 1435, 1464, 1506, 1522], "ζ = 1/2": [66, 68, 78, 84, 106, 119, 123, 129, 144, 144, 150, 154, 164, 164, 173, 176, 183, 188, 194, 202, 215, 224, 235, 240, 262, 266, 285, 289, 297, 304, 314, 319, 320, 355, 363, 373, 668, 671, 680, 707, 711, 713, 722, 728, 831, 831, 839, 858, 1080, 1090, 1097, 1113, 1354, 1368, 1395, 1432, 1434, 1459, 1520, 1537]}}, "density_of_states": {"bin_width_cm-1": 100, "percent_of_modes": [7, 24, 17, 12, 0, 0, 5, 8, 7, 0, 4, 3, 0, 5, 5, 3]}, "mean_frequency_cm-1": 538, "mean_frequency_by_element_cm-1": {"Ag": 112, "Zn": 163, "C": 993, "O": 516}, "debye_temperature_of_the_mean_frequency_K": 1032, "widest_gap_cm-1": 276, "branch_groups": [{"branches": 36, "range_cm-1": [0, 387], "kinetic_energy_percent": {"O": 60, "Zn": 25}}, {"branches": 3, "range_cm-1": [663, 683], "kinetic_energy_percent": {"O": 92}}, {"branches": 5, "range_cm-1": [706, 729], "kinetic_energy_percent": {"O": 91}}, {"branches": 3, "range_cm-1": [826, 839], "kinetic_energy_percent": {"C": 76, "O": 24}}, {"branches": 1, "range_cm-1": [858, 859], "kinetic_energy_percent": {"C": 76, "O": 24}}, {"branches": 2, "range_cm-1": [1080, 1090], "kinetic_energy_percent": {"O": 98}}, {"branches": 1, "range_cm-1": [1097, 1101], "kinetic_energy_percent": {"O": 99}}, {"branches": 1, "range_cm-1": [1111, 1115], "kinetic_energy_percent": {"O": 99}}, {"branches": 3, "range_cm-1": [1321, 1397], "kinetic_energy_percent": {"C": 72, "O": 28}}, {"branches": 5, "range_cm-1": [1408, 1581], "kinetic_energy_percent": {"C": 72, "O": 28}}], "zero_point_energy_meV_per_atom": 100.1, "vibrational_free_energy_meV_per_atom": {"50 K": 100, "100 K": 98, "200 K": 89, "298 K": 74, "600 K": -4, "1000 K": -156}, "vibrational_entropy_J_per_K_mol_atoms": {"50 K": 1.2, "100 K": 4.9, "200 K": 12.2, "298 K": 17.9, "600 K": 30.8, "1000 K": 42.1}, "isochoric_heat_capacity_J_per_K_mol_atoms": {"50 K": 2.9, "100 K": 7.9, "200 K": 13.0, "298 K": 15.9, "600 K": 20.8, "1000 K": 23.1}, "isochoric_specific_heat_at_298_K_J_per_g_K": 0.585, "mean_on_site_force_constant_N_per_m": {"Ag": 105, "Zn": 125, "C": 858, "O": 392}, "rms_displacement_along_one_axis_at_298_K_Å": {"Ag": 0.096, "Zn": 0.087, "C": 0.08, "O": 0.099}, "rms_displacement_along_one_axis_at_0_K_Å": {"Ag": 0.041, "Zn": 0.043, "C": 0.051, "O": 0.06}, "rms_displacement_by_axis_at_298_K_Å": {"Ag": {"a": 0.093, "b": 0.103, "c": 0.087}, "Zn": {"a": 0.087, "b": 0.085, "c": 0.085}, "C": {"a": 0.08, "b": 0.078, "c": 0.077}, "O": {"a": 0.101, "b": 0.092, "c": 0.094}}}, "structure": {"cell": {"a": 7.544, "b": 9.538, "c": 6.074, "beta": 111.56}, "sites": [["Ag", "2a", 0, 0, 0], ["Zn", "2a", 0, 0.4287, 0], ["Zn", "4c", 0.2295, 0.737, 0.5351], ["C", "2b", 0, 0.0052, 0.5], ["C", "2b", 0, 0.4671, 0.5], ["C", "4c", 0.2295, 0.6998, 0.0417], ["O", "2b", 0, 0.6017, 0.5], ["O", "2b", 0, 0.8721, 0.5], ["O", "4c", 0.0673, 0.3997, 0.3649], ["O", "4c", 0.0803, 0.0729, 0.3785], ["O", "4c", 0.1774, 0.766, 0.1881], ["O", "4c", 0.2035, 0.265, 0.0952], ["O", "4c", 0.2189, 0.5636, 0.0276]], "relaxed_in": "r²SCAN", "starting_structure": "a calculated one from the Alexandria database"}, "ground_state": {"method": "r²SCAN", "program": "dft", "energy_above_hull_meV_per_atom": 35, "magnetic_order": "antiferromagnetic", "kind_of_order_is_decided_in_this_method": false}, "notes_on_the_results": {"notes": ["No Born charges could be had, so the LO–TO splitting is left out near Γ, and the top of each band of modes may be too low. So may the highest frequency, and any gap between the bands may be too wide or not be real.", "The zone's boundary is listed only where a wave doubles the cell. The softest mode there has 45% of its kinetic energy on Ag, 26% on Zn and 24% on O, and moves the atoms mostly along c. Ag moves furthest.", "The forces are those of its calculated antiferromagnetic order at 0 K.", "The remaining notes are on the crystal's structure and ground state.", "The crystal's relaxation began in space group R32 with 20 atoms in the primitive cell, and didn't keep that symmetry.", "The magnetic order is undecided, since the states that were compared may fill their orbitals differently.", "Against the structure on which the magnetic orders were first compared, the lowest one's relaxation shifts atoms by up to 0.25 Å.", "Without a U, the gap in r²SCAN of a compound with moments on an open d shell can be several times too narrow."]}, "run_times": {"this_property": ["r²SCAN single point, 282 runs (spin-polarised): from 42 s (40 atoms, 144 k-points) to 3.5 min (80 atoms, 72 k-points) on 16 vCPUs (AMD EPYC), summing to 7.3 h.", "PBEsol+U single point, 2 runs (40 atoms, 24 k-points, spin-polarised): 30 to 31 s each on 4 vCPUs (AMD EPYC).", "PBEsol+U single point, 2 runs: 16 s (20 atoms, 420 k-points) and 33 s (40 atoms, 256 k-points) on 16 vCPUs (AMD EPYC).", "PBEsol+U search for the lowest filling of the orbitals (40 atoms, 9 k-points, spin-polarised, light settings): 38 s on 4 vCPUs (AMD EPYC).", "PBEsol+U relaxation, 2 runs (40 atoms, 108 k-points, spin-polarised, 8 steps): 80 s to 3.0 min each on 16 vCPUs (AMD EPYC).", "PBEsol+U single point with band energies (20 atoms, 420 k-points, bands at 329 k-points): 39 s on 16 vCPUs (AMD EPYC).", "phonopy, phonon spectrum and thermal properties from given force constants (20 atoms): 2 s on 4 vCPUs (AMD EPYC).", "phonopy, phonon density of states from given force constants (20 atoms): 1 s on 4 vCPUs (AMD EPYC).", "phonopy, phonon dispersion from given force constants (20 atoms): 2 s on 4 vCPUs (AMD EPYC).", "Together these used 118 vCPU-hours."]}}